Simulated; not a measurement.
{"formula": "Sr2MnNbO6", "space_group": "C2/m", "property": "band gap", "method": {"name": "HSE06, without phonons or spin–orbit coupling", "program": "dft", "known_error": "In our tests on 44 magnetic insulators of 3d metals, HSE06 missed the measured gap, mostly an edge of absorption, by 0.7 eV on average, and was usually too wide."}, "notes": ["Whether the gap is direct is judged in the zone of the magnetic cell, which is twice as large as the crystal's primitive cell and folds its bands.", "The remaining notes are on the crystal's structure and ground state.", "r²SCAN+U can choose the wrong magnetic order, or give one to a crystal that really has none."], "structure": {"cell": {"a": 7.74, "b": 7.836, "c": 5.644, "beta": 132.85}, "sites": [["Sr", "4g", 0, 0.2473, 0], ["Mn", "2c", 0, 0, 0.5], ["Nb", "2d", 0, 0.5, 0.5], ["O", "4h", 0, 0.2463, 0.5], ["O", "4i", 0.2093, 0, 0.4276], ["O", "4i", 0.3013, 0, 0.0305]], "relaxed_in": "r²SCAN+U (U = 1.7 eV on Mn)", "starting_structure": "a calculated one from the Materials Project"}, "values": {"band_gap_eV": 2.34, "gap_type": "indirect", "least_direct_gap_eV": 2.72, "sizes_of_the_largest_moments_within_atomic_spheres_μB": {"Mn": 3.3}}, "ground_state": {"method": "r²SCAN+U", "program": "dft", "energy_above_hull_meV_per_atom": 0, "band_gap_eV": 0.84, "magnetic_order": "antiferromagnetic"}, "run_times": {"this_property": ["HSE06 single point (20 atoms, 32 k-points, spin-polarised): 27 s on 16 vCPUs (AMD EPYC)."]}}